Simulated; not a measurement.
{"formula": "NaNdS2", "space_group": "R-3m", "property": "Seebeck coefficient against doping and temperature", "of": {"carriers": "electrons"}, "method": {"name": "Boltzmann equation at a constant relaxation time, on HSE06's bands without spin–orbit coupling, as our own script fitted them to its levels and r²SCAN's", "program": "Our DFT code and BoltzTraP2 26.3.1", "known_error": "In our only tests with gaps over 1 eV in r²SCAN, on three oxides and TiCoSb, whose gaps reach 2.2 eV, it fell short of all 14 measured coefficients, typically by a third. Those tests were with spin–orbit coupling."}, "notes": ["BoltzTraP2 interpolated the bands from 329 k-points that symmetry leaves distinct, and misses further points near the edges by about 1 meV.", "Each mass is that of one parabolic band with as many electrons and the same conductivity or Seebeck coefficient.", "The values without an axis are for grains of all orientations side by side.", "While one sign of carrier conducts, the coefficient depends on how the relaxation time changes with energy, and not on its length. The second set of values has scattering in proportion to the density of states, which in doped crystals missed measurements by more, nearly always falling short, and sometimes had the wrong sign.", "The highest power factor is sought among the dopings of 10¹⁷ to 10²¹ per cm³ that give the coefficient the carriers' own sign, and leave the Fermi level within 0.5 eV of the gap.", "Doping only moves the Fermi level in the static crystal's bands, which is crude at 10²¹ per cm³. Phonon drag and polarons are left out, and whether the crystal can be so doped or so heated isn't calculated.", "The remaining notes are on the crystal's structure and ground state.", "Nd is calculated as trivalent, with its 4f electrons held in the core, so their moment and levels are left out. Its PAW file is pslibrary's, regenerated with an added f projector that was set by agreement with VASP.", "The gap in r²SCAN is usually too narrow, but the 4f levels that are left out, above all Pr's and Tb's, can really lie inside a wide gap, and make the real one narrower still."], "caution": "Some of these results are doubtful; see the notes after them.", "structure": {"cell": {"a": 4.123, "c": 19.941}, "sites": [["Na", "3a", 0, 0, 0], ["Nd", "3b", 0, 0, 0.5], ["S", "6c", 0, 0, 0.2452]], "relaxed_in": "r²SCAN", "starting_structure": "a calculated one from the Materials Project"}, "values": {"net_doping_per_cm3": [1e+18, 1e+19, 1e+20, 1e+21], "seebeck_coefficient_microvolt_per_K": {"300 K": [-525, -329, -148, -40], "600 K": [-617, -419, -227, -79], "900 K": [-672, -474, -279, -113]}, "seebeck_coefficient_with_scattering_by_density_of_states_microvolt_per_K": {"300 K": [-474, -280, -110, -21], "600 K": [-565, -368, -180, -44], "900 K": [-617, -419, -226, -67]}, "seebeck_coefficient_by_axis_microvolt_per_K": {"a": {"300 K": [-526, -330, -149, -42], "600 K": [-618, -421, -230, -82], "900 K": [-675, -477, -283, -119]}, "c": {"300 K": [-523, -327, -146, -36], "600 K": [-612, -414, -222, -68], "900 K": [-661, -463, -268, -94]}}, "conductivity_over_relaxation_time_1e18_per_ohm_m_s": {"300 K": [0.054, 0.54, 5.3, 47], "600 K": [0.051, 0.51, 5.1, 46], "900 K": [0.049, 0.49, 4.9, 45]}, "conductivity_over_relaxation_time_by_axis_1e18_per_ohm_m_s": {"a": {"300 K": [0.059, 0.59, 5.8, 53], "600 K": [0.057, 0.57, 5.6, 52], "900 K": [0.055, 0.55, 5.5, 52]}, "c": {"300 K": [0.044, 0.44, 4.2, 35], "600 K": [0.041, 0.41, 4.0, 33], "900 K": [0.038, 0.38, 3.7, 31]}}, "fermi_level_above_the_conduction_band_bottom_eV": {"300 K": [-0.09, -0.03, 0.05, 0.26], "600 K": [-0.24, -0.12, 0.01, 0.25], "900 K": [-0.41, -0.23, -0.04, 0.23]}, "conductivity_mass_in_electron_masses": {"300 K": [0.53, 0.53, 0.54, 0.6], "600 K": [0.55, 0.55, 0.55, 0.61], "900 K": [0.57, 0.57, 0.58, 0.63]}, "seebeck_mass_in_electron_masses": {"300 K": [1.3, 1.3, 1.3, 1.3], "600 K": [1.3, 1.3, 1.3, 1.4], "900 K": [1.3, 1.3, 1.3, 1.4]}, "highest_power_factor_over_relaxation_time_1e10_W_per_m_K2_s": {"300 K": 12, "600 K": 32, "900 K": 58}, "doping_at_that_power_factor_per_cm3": {"300 K": 1e+20, "600 K": 4e+20, "900 K": 7e+20}, "seebeck_coefficient_at_that_power_factor_microvolt_per_K": {"300 K": -130, "600 K": -135, "900 K": -131}, "gap_of_these_bands_eV": 3.07}, "ground_state": {"method": "r²SCAN", "program": "our DFT code", "energy_above_hull_meV_per_atom": 0, "magnetic_order_without_4f_moments": "none"}, "notes_on_the_results": {"notes": ["The bands are r²SCAN's, corrected by a fit to HSE06's own levels at 58 k-points. Near the edges the fit misses a point that is left out of it by about 1 meV, on average.", "The bands have a gap of 3.07 eV, against a gap of 2.53 eV in r²SCAN. The 4f electrons of Nd are held in the core. That leaves out their moments, which would scatter the carriers, and their levels, which may lie in the gap and trap them.", "Within 0.3 eV of their bottom, the conduction bands have minima at the zone-boundary point k = (0, 0.5, 1) (3 valleys). Here k is in the reciprocal axes of the conventional cell. Valleys with a barrier of under 15 meV between them count as one.", "These bands leave out spin–orbit coupling, which our DFT code can't give with the PAW files that we made to hold 4f in the core. It would change the coefficient wherever it splits or moves a band's edge. In VASP's r²SCAN, the bands have a gap of 2.51 eV with it, and a gap of 2.55 eV without.", "The remaining notes are on the crystal's structure and ground state.", "Only estimates put some other structures of this formula higher, so one may still be lower. They rest partly on a stored DFT result in VASP's r²SCAN, shifted by a fit to the scale of our DFT code's r²SCAN, and partly on a structure that a learned potential relaxed, and DFT didn't."]}, "run_times": {"this_property": ["Our DFT code, r²SCAN single point with band energies, 5 runs (4 atoms, 108 k-points): from 5 s (bands at 10 k-points) to 10 s (bands at 179 k-points) on 4 vCPUs (Intel Xeon), summing to 36 s.", "Gaussian-process model of a hybrid's correction to the bands, 3 runs: 1 to 2 s each on 4 vCPUs (AMD EPYC), summing to 4 s.", "Our DFT code, HSE06 single point with band energies, 2 runs (4 atoms, 64 k-points, light settings): 59 s (bands at 20 k-points) and 89 s (bands at 28 k-points) on 16 vCPUs (Intel Xeon).", "BoltzTraP2, band interpolation and Boltzmann transport (4 atoms, 4 bands, 329 irreducible k-points): 7 s on 4 vCPUs (AMD EPYC).", "BoltzTraP2, band interpolation and search for valleys (4 atoms, 4 bands, 329 irreducible k-points): 5 s on 4 vCPUs (AMD EPYC).", "Together these used 43 vCPU-minutes."]}}